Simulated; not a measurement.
{"formula": "NiRhO4", "space_group": "Cmmm", "property": "magnetic ground state among collinear orders", "method": {"name": "r²SCAN+U (U = 2.4 eV on Ni)", "program": "dft", "known_error": "On oxides and halides with a U in our tests, it told rightly whether a magnet has a net moment or is an antiferromagnet in 158 of 184, missed measured ordered moments by 0.3 μB on average, and gave an order to 10 of 11 that really have none. Its competing phases and elements may have used any of our builds. Put on one zero, their energies agreed within 0.13 meV per atom in nine of ten, but about one magnetic run in fifty ended in another state."}, "notes": ["The moments are spins alone, and a site's is that within a sphere whose radius is about 0.4 of its atom's shortest bond. That holds only a third to three quarters of a 4d or 5d ion's spin.", "A label such as O1 counts that element's sites, in the structure's order.", "Moments that are too large can reverse the polarisation's sign, as they do in iron."], "caution": "Some of these results are doubtful; see the notes after them.", "values": {"magnetic_order": "ferrimagnetic", "kind_of_order_is_decided_in_this_method": true, "net_moment_μB_per_formula_unit": 0.05, "magnetisation_T": 0.011, "site_moments_μB": {"Ni": 1.15, "Rh": -0.4, "O1": -0.27}, "spin_polarisation_at_fermi_level_percent": -32, "list_of_orders": [{"order": "parallel spins on Ni with Rh opposed", "energy_meV_per_magnetic_atom": -7.5}, {"order": "parallel spins (0.2 μB on Rh)", "energy_meV_per_magnetic_atom": 0}, {"order": "spins opposed in none of the Ni–Ni pairs at 3.03 Å, half of the Ni–Rh pairs at 3.45 Å, half at 3.48 Å and half of the Ni–Ni pairs at 4.41 Å", "energy_meV_per_magnetic_atom": 3.8}, {"order": "spins opposed in all of the Ni–Ni pairs at 3.03 Å, half of the Ni–Rh pairs at 3.45 Å, half at 3.48 Å and none of the Ni–Ni pairs at 4.41 Å", "energy_meV_per_magnetic_atom": 128}]}, "structure": {"cell": {"a": 6.209, "b": 6.293, "c": 3.032}, "sites": [["Ni", "2a", 0, 0, 0], ["Rh", "2c", 0.5, 0, 0.5], ["O", "4h", 0.197, 0, 0.5], ["O", "4i", 0, 0.3033, 0]], "relaxed_in": "r²SCAN+U (U = 2.4 eV on Ni)", "starting_structure": "a calculated one from the Open Quantum Materials Database"}, "ground_state": {"method": "r²SCAN+U", "program": "dft", "energy_above_hull_meV_per_atom": 90}, "notes_on_the_results": {"notes": ["By their coarse meshes of k-points, the list's energies can be several meV off.", "The polarisation is averaged over about 0.1 eV, and is negative since it favours the minority spin.", "This is the lowest state found from 13 collinear starts. The list's distances and energies, per Ni, are from rougher runs with fewer k-points, on the structure relaxed from parallel spins. With the two compared states relaxed and with the full k-points, the best other state whose large spins aren't parallel lies 4.9 meV per Ni higher. The list leaves out further states, from +12.5 up.", "The electrons with a U may settle in several states, and this is the lowest that a search found in this cell.", "The crystal comes out as a metal with its U, which suits insulators: a U favours moments, and an order of charges or orbitals that would open a gap can be missed.", "The ground state leaves out spin–orbit coupling, which is strong on Rh, and can change or remove the moments, and with them the order and any gap."]}}